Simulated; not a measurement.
{"subject": "Diffusion of H along the Σ9 (114)[1-10] symmetric tilt boundary of Cu (fcc)", "series": ["Solutes and the host's own atoms diffusing along the Σ9 (114)[1-10] symmetric tilt boundary of Cu (fcc), in which the moving element changes", "Diffusion of H along grain boundaries of Cu (fcc), in which the boundary changes", "Diffusion of H along the Σ9 (114)[1-10] symmetric tilt boundary of metals, in which the host changes"], "method": "Plane-wave PAW r²SCAN, at a cutoff of 510 eV, with no spin–orbit coupling, zero-point energy, tunnelling or entropy. The periodic cell has 216 sites and one defect, 10.1 Å from its images. Its size is fixed, as are the atoms at its second boundary, 11.5 Å away. The perfect crystal's cell has 108 sites, and meshes that are about as dense. A learned potential proposed the defect's forms and the hops between them, some of several atoms at once, within about 4.5 Å of the boundary. An optimiser of ours then relaxed on r²SCAN's forces the forms that might be lowest, and the forms and saddles of the lowest routes, aiming at 0.03 eV/Å, on 4 k-points and with a Gaussian smearing of 0.25 eV. Those runs had no spin. Hops in which atoms pass from site to site in a ring round the cell were left out. Each relaxed hop was traced from end to end, in steps that move no atom by more than about 0.7 Å, so a short one may have no points but its ends and its top. No frequencies were calculated. Each energy is a single point on 24 k-points, with a search for lower electronic states, extrapolated from a smearing of 0.15 eV. There the program solves a few k-points and interpolates to the rest, and the search's trials take a coarser mesh. The other methods are such single points on r²SCAN's deciding structures, on 24 k-points, scaled to their own volume of Cu: PBEsol (480 eV, lengths × 0.9964) and RPBE (480 eV, lengths × 1.0269). Lengths, charges and moments are r²SCAN's. A route is a chain of hops that carries H on without end, at least partly along the named direction, and its migration barrier is its highest point over that defect's lowest form. Each activation energy counts from the lowest state in its own cell, so where the boundary binds the mover it can have a higher one than the crystal and still carry more. An activation energy adds the cost of forming that defect from the lowest state of H in the same cell, with the host's atoms taken from or given to the perfect crystal. H was made to travel only as an interstitial.", "known_errors": "In random cases without a gap, a second search, twice as hard and on another potential, changed the easiest direction's value by 0.03 eV on average (2% of the mean value), and by over 0.1 eV in 4 of 32, and the other direction's by 0.02 eV on average (1% of the mean value), and by over 0.1 eV in 3 of 32. In tests, mostly of metals' grain boundaries, a new search in a cell of about twice the area changed the easiest direction's value by 0.15 eV on average (8% of the mean value), and by over 0.1 eV in 7 of 12, and the other direction's by 0.13 eV on average (6% of the mean value), and by over 0.1 eV in 3 of 11. One ordered boundary or interface at 0 K isn't a real one, which is more disordered and has many routes.", "lab_check": "This sort missed its lab check, of activation energies in metals. Differences between guests in one metal were off by 0.41 eV, or 148% of their measured size. Differences between metals' self-diffusion were off by 0.50 eV, or 54% of their measured size. Most guests' measurements are of the triple product, which includes segregation, and were compared with the route's top over the guest in the perfect crystal. The median of three of our higher-energy boundaries stood for a polycrystal. Each was taken in its easiest direction, though a real polycrystal needs the harder ones too.", "clean_boundary": {"method": "r²SCAN", "crystal": "fcc", "sigma": 9, "disorientation_deg": 38.94, "energy_J_m2": 0.664, "excess_volume_A": 0.12, "work_of_separation_J_m2": 3.12, "roomiest_hole_radius_A": 1.9, "roomiest_hole_radius_in_the_bulk_A": 1.79, "repeat_in_coincidence_cells": 1, "found_by": "A search of 12,279 trials on interatomic potentials, ranked by the learned PET-MAD, varied the grains' slide, the boundary's number of atoms and its repeat, at the crystal's composition. r²SCAN relaxed the lowest candidates, and this is the lowest of those that ended soundly, or the simplest that ties with it."}, "in_the_perfect_crystal": [{"defect": "H on a site", "searched": {"PET-MAD": {"starts": 5, "forms": 1}, "r²SCAN": {"forms": 1}}, "forms": [{"form": "A", "H": {"neighbours_A": {"Cu": [1.69, 1.69, 1.69]}, "next_atom_beyond_those_A": 2.79, "Voronoi_volume_A3": 10.0, "from_the_nearest_Cu_site_A": 1.2, "Bader_charge_e": -0.24}, "over_the_lowest_form_eV": {"r²SCAN": 0.0}}], "lowest_form_over_the_lowest_state_of_H_here_eV": {"r²SCAN": 0.96, "PBEsol": 1.08, "RPBE": 0.84}}, {"defect": "H as an interstitial", "searched": {"PET-MAD": {"starts": 23, "forms": 2, "paths": 8}, "r²SCAN": {"forms": 2, "paths": 1}}, "forms": [{"form": "A", "H": {"neighbours_A": {"Cu": [1.83, 1.83, 1.83, 1.83, 1.83, 1.83]}, "next_atom_beyond_those_A": 3.11, "Voronoi_volume_A3": 6.1, "Bader_charge_e": -0.28}, "over_the_lowest_form_eV": {"r²SCAN": 0.0}}, {"form": "B", "H": {"neighbours_A": {"Cu": [1.64, 1.64, 1.64, 1.64]}, "next_atom_beyond_those_A": 2.98, "Voronoi_volume_A3": 7.0, "Bader_charge_e": -0.3}, "over_the_lowest_form_eV": {"r²SCAN": 0.21}}], "lowest_form_over_the_lowest_state_of_H_here_eV": {"r²SCAN": 0.0, "PBEsol": 0.0, "RPBE": 0.0}, "main_hops": [{"hop": 1, "between_forms": ["A", "B"], "atoms_that_move_A": [["H", 1.54]], "H_at_the_top": {"neighbours_A": {"Cu": [1.59, 1.59, 1.59]}, "next_atom_beyond_those_A": 2.13, "Voronoi_volume_A3": 6.9, "Bader_charge_e": -0.27}, "top_over_its_two_ends_eV": {"r²SCAN": [0.36, 0.15]}, "top_over_the_lowest_form_eV": {"r²SCAN": 0.36}}], "lowest_route_in_any_direction": {"hops_in_a_repeat": 2, "repeat_A": 2.53, "highest_hop": 1, "migration_barrier_eV": {"r²SCAN": 0.36, "PBEsol": 0.4, "RPBE": 0.31}}}], "at_the_boundary": [{"defect": "H on a site", "searched": {"PET-MAD": {"starts": 27, "forms": 12}, "r²SCAN": {"forms": 7}}, "forms": [{"form": "A", "H": {"height_A": 1.59, "neighbours_A": {"Cu": [1.75, 1.77, 1.81, 1.85, 1.87]}, "next_atom_beyond_those_A": 3.03, "Voronoi_volume_A3": 8.5, "from_the_nearest_Cu_site_A": 1.66, "Bader_charge_e": -0.27}, "over_the_lowest_form_eV": {"r²SCAN": 0.0}}, {"form": "B", "H": {"height_A": 2.52, "neighbours_A": {"Cu": [1.68, 1.68, 1.75]}, "next_atom_beyond_those_A": 2.27, "Voronoi_volume_A3": 9.6, "from_the_nearest_Cu_site_A": 1.11, "Bader_charge_e": -0.24}, "over_the_lowest_form_eV": {"r²SCAN": 0.02}}, {"form": "C", "H": {"height_A": 0.6, "neighbours_A": {"Cu": [1.67, 1.73, 1.88, 1.93]}, "next_atom_beyond_those_A": 2.78, "Voronoi_volume_A3": 9.7, "from_the_nearest_Cu_site_A": 1.25, "Bader_charge_e": -0.26}, "over_the_lowest_form_eV": {"r²SCAN": 0.06}}], "lowest_form_over_the_lowest_state_of_H_here_eV": {"r²SCAN": 0.79, "PBEsol": 0.91, "RPBE": 0.68}}, {"defect": "H as an interstitial", "searched": {"PET-MAD": {"starts": 87, "forms": 37, "paths": 500}, "r²SCAN": {"forms": 11, "paths": 7, "further_tops_looked_at": 20}}, "forms": [{"form": "A", "H": {"height_A": 1.83, "neighbours_A": {"Cu": [1.84, 1.84, 1.84, 1.85, 1.89, 1.9]}, "next_atom_beyond_those_A": 3.09, "Voronoi_volume_A3": 6.5, "Bader_charge_e": -0.29}, "over_the_lowest_form_eV": {"r²SCAN": 0.0}}, {"form": "B", "H": {"height_A": 3.66, "neighbours_A": {"Cu": [1.8, 1.8, 1.81, 1.81, 1.81, 2.23]}, "next_atom_beyond_those_A": 2.93, "Voronoi_volume_A3": 6.6, "Bader_charge_e": -0.28}, "over_the_lowest_form_eV": {"r²SCAN": 0.02}}, {"form": "C", "H": {"height_A": 3.65, "neighbours_A": {"Cu": [1.8, 1.8, 1.81, 1.81, 1.81, 2.24]}, "next_atom_beyond_those_A": 2.93, "Voronoi_volume_A3": 6.6, "Bader_charge_e": -0.28}, "over_the_lowest_form_eV": {"r²SCAN": 0.02}}, {"form": "D", "H": {"height_A": 0.77, "neighbours_A": {"Cu": [1.79, 1.84, 1.85, 1.85, 1.93, 1.93]}, "next_atom_beyond_those_A": 3.09, "Voronoi_volume_A3": 6.6, "Bader_charge_e": -0.28}, "over_the_lowest_form_eV": {"r²SCAN": 0.05}}, {"form": "E", "H": {"height_A": 2.91, "neighbours_A": {"Cu": [1.68, 1.68, 1.68, 1.69]}, "next_atom_beyond_those_A": 2.94, "Voronoi_volume_A3": 7.5, "Bader_charge_e": -0.31}, "over_the_lowest_form_eV": {"r²SCAN": 0.07}}, {"form": "F", "H": {"height_A": 1.53, "neighbours_A": {"Cu": [1.79, 1.8, 1.81, 1.81, 1.85, 1.91]}, "next_atom_beyond_those_A": 3.14, "Voronoi_volume_A3": 6.1, "Bader_charge_e": -0.28}, "over_the_lowest_form_eV": {"r²SCAN": 0.15}}, {"form": "G", "H": {"height_A": 1.73, "neighbours_A": {"Cu": [1.67, 1.68, 1.68, 1.71]}, "next_atom_beyond_those_A": 2.44, "Voronoi_volume_A3": 7.2, "Bader_charge_e": -0.31}, "over_the_lowest_form_eV": {"r²SCAN": 0.15}}, {"form": "H", "H": {"height_A": 0.56, "neighbours_A": {"Cu": [1.68, 1.68, 1.68, 1.71]}, "next_atom_beyond_those_A": 2.43, "Voronoi_volume_A3": 7.2, "Bader_charge_e": -0.3}, "over_the_lowest_form_eV": {"r²SCAN": 0.16}}, {"form": "I", "H": {"height_A": 0.58, "neighbours_A": {"Cu": [1.66, 1.66, 1.68, 1.72]}, "next_atom_beyond_those_A": 2.3, "Voronoi_volume_A3": 6.9, "Bader_charge_e": -0.29}, "over_the_lowest_form_eV": {"r²SCAN": 0.27}}, {"form": "J", "H": {"height_A": 0.67, "neighbours_A": {"Cu": [1.62, 1.62, 1.62, 1.64]}, "next_atom_beyond_those_A": 2.55, "Voronoi_volume_A3": 6.5, "Bader_charge_e": -0.32}, "over_the_lowest_form_eV": {"r²SCAN": 0.33}}], "lowest_form_over_the_lowest_state_of_H_here_eV": {"r²SCAN": 0.0, "PBEsol": 0.0, "RPBE": 0.0}, "main_hops": [{"hop": 1, "between_forms": ["B", "E"], "atoms_that_move_A": [["H", 1.49]], "H_at_the_top": {"height_A": 3.2, "neighbours_A": {"Cu": [1.62, 1.64, 1.64]}, "next_atom_beyond_those_A": 2.25, "Voronoi_volume_A3": 7.4, "Bader_charge_e": -0.28}, "top_over_its_two_ends_eV": {"r²SCAN": [0.21, 0.16]}, "top_over_the_lowest_form_eV": {"r²SCAN": 0.23}}, {"hop": 2, "between_forms": ["I", "J"], "atoms_that_move_A": [["H", 1.07]], "H_at_the_top": {"height_A": 0.7, "neighbours_A": {"Cu": [1.6, 1.6, 1.6, 1.98, 2.07]}, "next_atom_beyond_those_A": 2.7, "Voronoi_volume_A3": 6.6, "Bader_charge_e": -0.3}, "top_over_its_two_ends_eV": {"r²SCAN": [0.11, 0.06]}, "top_over_the_lowest_form_eV": {"r²SCAN": 0.39}}, {"hop": 3, "between_forms": ["F", "I"], "atoms_that_move_A": [["H", 1.61]], "H_at_the_top": {"height_A": 0.93, "neighbours_A": {"Cu": [1.62, 1.63, 1.63]}, "next_atom_beyond_those_A": 2.19, "Voronoi_volume_A3": 7.1, "Bader_charge_e": -0.26}, "top_over_its_two_ends_eV": {"r²SCAN": [0.3, 0.17]}, "top_over_the_lowest_form_eV": {"r²SCAN": 0.44}}, {"hop": 4, "between_forms": ["J", "H"], "atoms_that_move_A": [["H", 1.28]], "H_at_the_top": {"height_A": 0.17, "neighbours_A": {"Cu": [1.58, 1.58, 1.58]}, "next_atom_beyond_those_A": 2.03, "Voronoi_volume_A3": 6.8, "Bader_charge_e": -0.3}, "top_over_its_two_ends_eV": {"r²SCAN": [0.12, 0.29]}, "top_over_the_lowest_form_eV": {"r²SCAN": 0.45}}, {"hop": 5, "between_forms": ["F", "G"], "atoms_that_move_A": [["H", 1.71]], "H_at_the_top": {"height_A": 1.69, "neighbours_A": {"Cu": [1.58, 1.58, 1.59]}, "next_atom_beyond_those_A": 2.33, "Voronoi_volume_A3": 7.0, "Bader_charge_e": -0.28}, "top_over_its_two_ends_eV": {"r²SCAN": [0.31, 0.31]}, "top_over_the_lowest_form_eV": {"r²SCAN": 0.46}}], "lowest_route_along_[1-10]": {"hops_in_a_repeat": 2, "repeat_A": {"[1-10]": 2.53, "[22-1]": 0.0}, "highest_hop": 1, "migration_barrier_eV": {"r²SCAN": 0.23, "PBEsol": 0.27, "RPBE": 0.19}}, "lowest_route_along_[22-1]": {"hops_in_a_repeat": 12, "repeat_A": {"[1-10]": 7.58, "[22-1]": 10.73}, "highest_hop": 5, "migration_barrier_eV": {"r²SCAN": 0.46, "PBEsol": 0.51, "RPBE": 0.39}}}], "result": {"in the perfect crystal": {"carried_in_r²SCAN_by": "H as an interstitial", "activation_energy_eV": {"r²SCAN": 0.36, "PBEsol": 0.4, "RPBE": 0.31}}, "along [1-10]": {"carried_in_r²SCAN_by": "H as an interstitial", "activation_energy_eV": {"r²SCAN": 0.23, "PBEsol": 0.27, "RPBE": 0.19}}, "along [22-1]": {"carried_in_r²SCAN_by": "H as an interstitial", "activation_energy_eV": {"r²SCAN": 0.46, "PBEsol": 0.51, "RPBE": 0.39}}, "segregation_energy_eV_negative_if_bound": {"r²SCAN": -0.11, "PBEsol": -0.11, "RPBE": -0.08}, "easiest_top_over_the_lowest_state_in_the_perfect_crystal_eV": {"r²SCAN": 0.12, "PBEsol": 0.16, "RPBE": 0.11}, "easiest_direction_less_the_perfect_crystal_eV": {"r²SCAN": -0.13, "PBEsol": -0.14, "RPBE": -0.12}, "agreement": "The methods agree on the sign. In r²SCAN, PBEsol and RPBE the activation energy is lower along the boundary. They span 0.02 eV, or 14% of the largest.", "with_the_segregation_energy_counted": {"about": "That difference plus the segregation energy is the change in the activation energy of the flux of H, while it's dilute and in equilibrium with the perfect crystal. A strongly bound one soon fills its sites, and then gains less.", "easiest_direction_less_the_perfect_crystal_eV": {"r²SCAN": -0.24, "PBEsol": -0.25, "RPBE": -0.2}, "agreement": "The methods agree on the sign. In r²SCAN, PBEsol and RPBE that flux has a lower activation energy along the boundary. They span 0.05 eV, or 20% of the largest."}, "log10_rates": {"about": "The common logarithm of (kT/h) exp(−E/kT), per second, with that activation energy as E. The prefactor is assumed, and entropies and correlation are left out, so it may be off by a few powers of ten.", "at_100_C": {"easiest direction": {"r²SCAN": 9.8, "PBEsol": 9.2, "RPBE": 10.3, "spread": 1.1}, "perfect crystal": {"r²SCAN": 8.0, "PBEsol": 7.5, "RPBE": 8.7, "spread": 1.2}}, "at_400_C": {"easiest direction": {"r²SCAN": 11.4, "PBEsol": 11.1, "RPBE": 11.7, "spread": 0.6}, "perfect crystal": {"r²SCAN": 10.5, "PBEsol": 10.2, "RPBE": 10.8, "spread": 0.6}}}}, "structures": {"of": "H as an interstitial, at the boundary, relaxed in r²SCAN", "cell_A": [[10.1135, 0.0, 0.0], [5.0567, 10.727, 0.0], [0.0, 0.0, 22.9923]], "boundary_at_z_A": 11.5, "symbols": "Cu Cu Cu Cu Cu Cu Cu Cu Cu Cu Cu Cu Cu Cu Cu Cu Cu Cu Cu Cu Cu Cu Cu Cu Cu Cu Cu Cu Cu Cu Cu Cu Cu Cu Cu Cu Cu Cu Cu Cu Cu Cu Cu Cu Cu Cu Cu Cu Cu Cu Cu Cu Cu Cu Cu Cu Cu Cu Cu Cu Cu Cu Cu Cu Cu Cu Cu Cu Cu Cu Cu Cu Cu Cu Cu Cu Cu Cu Cu Cu Cu Cu Cu Cu Cu Cu Cu Cu Cu Cu Cu Cu Cu Cu Cu Cu Cu Cu Cu Cu Cu Cu Cu Cu Cu Cu Cu Cu Cu Cu Cu Cu Cu Cu Cu Cu Cu Cu Cu Cu Cu Cu Cu Cu Cu Cu Cu Cu Cu Cu Cu Cu Cu Cu Cu Cu Cu Cu Cu Cu Cu Cu Cu Cu Cu Cu Cu Cu Cu Cu Cu Cu Cu Cu Cu Cu Cu Cu Cu Cu Cu Cu Cu Cu Cu Cu Cu Cu Cu Cu Cu Cu Cu Cu Cu Cu Cu Cu Cu Cu Cu Cu Cu Cu Cu Cu Cu Cu Cu Cu Cu Cu Cu Cu Cu Cu Cu Cu Cu Cu Cu Cu Cu Cu Cu Cu Cu Cu Cu Cu Cu Cu Cu Cu Cu Cu H", "lowest_form_A": [[0.63, 7.99, 0.04], [0.63, 4.64, 0.6], [0.63, 0.58, 1.02], [1.9, 6.6, 1.58], [0.63, 1.24, 21.41], [1.9, 5.94, 21.98], [1.9, 10.0, 22.39], [1.9, 2.62, 22.96], [3.16, 7.99, 0.04], [3.16, 4.64, 0.6], [3.16, 0.58, 1.02], [4.42, 6.6, 1.58], [3.16, 1.24, 21.41], [4.42, 5.94, 21.98], [4.42, 10.0, 22.39], [4.42, 2.62, 22.96], [5.69, 7.99, 0.04], [5.69, 4.64, 0.6], [5.69, 0.58, 1.02], [6.95, 6.6, 1.58], [5.69, 1.24, 21.41], [6.95, 5.94, 21.98], [6.95, 10.0, 22.39], [6.95, 2.62, 22.96], [8.22, 7.99, 0.04], [8.22, 4.64, 0.6], [8.22, 0.58, 1.02], [9.48, 6.6, 1.58], [8.22, 1.24, 21.41], [9.48, 5.94, 21.98], [9.48, 10.0, 22.39], [9.48, 2.62, 22.96], [1.9, 9.21, 2.01], [0.63, 2.75, 2.14], [0.63, 5.03, 3.02], [1.9, 0.84, 3.16], [0.63, 7.47, 3.57], [1.9, 3.26, 4.22], [0.63, 9.76, 4.3], [1.9, 5.73, 5.04], [0.63, 1.41, 5.25], [1.9, 8.05, 5.74], [0.64, 3.95, 6.24], [1.9, 10.36, 6.45], [0.64, 6.32, 7.17], [1.9, 2.1, 7.27], [0.64, 8.64, 7.88], [1.9, 4.52, 8.34], [0.64, 0.32, 8.47], [0.64, 2.61, 9.35], [1.93, 6.83, 9.48], [1.92, 9.5, 9.92], [0.64, 4.76, 10.49], [0.64, 0.72, 10.9], [0.64, 8.11, 11.51], [1.9, 2.73, 11.54], [1.9, 6.08, 12.11], [1.9, 10.15, 12.52], [0.64, 4.12, 13.09], [0.64, 1.51, 13.52], [1.9, 7.98, 13.65], [1.9, 5.69, 14.53], [0.64, 9.89, 14.66], [1.9, 3.26, 15.08], [0.64, 7.46, 15.73], [1.9, 0.96, 15.81], [0.64, 4.99, 16.55], [1.9, 9.32, 16.75], [0.63, 2.68, 17.25], [1.9, 6.77, 17.75], [0.63, 0.37, 17.95], [1.9, 4.4, 18.69], [0.63, 8.62, 18.77], [1.9, 2.1, 19.42], [0.63, 6.2, 19.84], [1.9, 10.4, 19.97], [1.9, 8.11, 20.85], [0.63, 3.85, 20.98], [4.42, 9.21, 2.01], [3.16, 2.75, 2.14], [3.16, 5.03, 3.02], [4.42, 0.84, 3.16], [3.16, 7.47, 3.57], [4.42, 3.26, 4.22], [3.16, 9.76, 4.3], [4.43, 5.74, 5.04], [3.16, 1.41, 5.25], [4.43, 8.05, 5.74], [3.16, 3.96, 6.24], [4.43, 10.36, 6.45], [3.16, 6.33, 7.18], [4.43, 2.11, 7.27], [3.18, 8.63, 7.9], [4.43, 4.53, 8.34], [3.16, 0.33, 8.47], [3.16, 2.62, 9.35], [4.43, 6.88, 9.48], [4.43, 9.48, 9.91], [3.17, 4.78, 10.48], [3.16, 0.72, 10.9], [3.18, 8.1, 11.48], [4.43, 2.74, 11.53], [4.43, 6.08, 12.11], [4.43, 10.15, 12.52], [3.16, 4.12, 13.09], [3.16, 1.51, 13.51], [4.43, 7.98, 13.65], [4.43, 5.69, 14.53], [3.17, 9.89, 14.66], [4.43, 3.26, 15.08], [3.16, 7.46, 15.73], [4.43, 0.96, 15.81], [3.16, 4.99, 16.55], [4.43, 9.32, 16.75], [3.16, 2.68, 17.25], [4.43, 6.77, 17.75], [3.16, 0.37, 17.95], [4.43, 4.4, 18.69], [3.16, 8.62, 18.77], [4.42, 2.1, 19.42], [3.16, 6.2, 19.84], [4.42, 10.4, 19.97], [4.42, 8.11, 20.85], [3.16, 3.85, 20.98], [6.95, 9.21, 2.01], [5.69, 2.75, 2.14], [5.69, 5.04, 3.03], [6.95, 0.84, 3.16], [5.69, 7.47, 3.57], [6.95, 3.26, 4.22], [5.69, 9.76, 4.3], [6.96, 5.74, 5.04], [5.69, 1.41, 5.25], [6.95, 8.05, 5.74], [5.69, 3.96, 6.25], [6.95, 10.36, 6.45], [5.69, 6.33, 7.19], [6.96, 2.11, 7.27], [5.7, 8.62, 7.91], [6.96, 4.53, 8.34], [5.69, 0.35, 8.47], [5.69, 2.62, 9.35], [6.95, 6.88, 9.48], [6.96, 9.48, 9.91], [5.69, 4.79, 10.48], [5.69, 0.73, 10.9], [5.69, 8.1, 11.47], [6.96, 2.74, 11.53], [6.96, 6.08, 12.11], [6.96, 10.15, 12.52], [5.69, 4.12, 13.09], [5.69, 1.52, 13.51], [6.96, 7.98, 13.65], [6.96, 5.69, 14.53], [5.69, 9.89, 14.66], [6.96, 3.26, 15.08], [5.69, 7.46, 15.73], [6.96, 0.96, 15.81], [5.69, 4.99, 16.55], [6.96, 9.32, 16.75], [5.69, 2.68, 17.25], [6.96, 6.77, 17.75], [5.69, 0.37, 17.95], [6.95, 4.4, 18.69], [5.69, 8.62, 18.77], [6.95, 2.1, 19.42], [5.69, 6.2, 19.84], [6.95, 10.4, 19.97], [6.95, 8.11, 20.85], [5.69, 3.85, 20.98], [9.48, 9.21, 2.01], [8.22, 2.75, 2.14], [8.22, 5.03, 3.02], [9.48, 0.84, 3.16], [8.22, 7.47, 3.58], [9.48, 3.26, 4.22], [8.22, 9.76, 4.3], [9.48, 5.73, 5.04], [8.22, 1.41, 5.25], [9.48, 8.04, 5.74], [8.22, 3.96, 6.24], [9.48, 10.36, 6.45], [8.22, 6.33, 7.19], [9.48, 2.1, 7.27], [8.21, 8.63, 7.9], [9.49, 4.52, 8.34], [8.22, 0.33, 8.47], [8.22, 2.62, 9.35], [9.46, 6.84, 9.48], [9.47, 9.5, 9.92], [8.22, 4.78, 10.48], [8.22, 0.72, 10.9], [8.21, 8.1, 11.48], [9.48, 2.73, 11.54], [9.48, 6.08, 12.11], [9.48, 10.15, 12.52], [8.22, 4.12, 13.09], [8.22, 1.51, 13.51], [9.48, 7.98, 13.65], [9.49, 5.69, 14.53], [8.22, 9.89, 14.66], [9.48, 3.26, 15.08], [8.22, 7.46, 15.73], [9.48, 0.96, 15.81], [8.22, 4.99, 16.55], [9.48, 9.32, 16.75], [8.22, 2.68, 17.25], [9.48, 6.77, 17.75], [8.22, 0.37, 17.95], [9.48, 4.4, 18.69], [8.22, 8.62, 18.77], [9.48, 2.1, 19.42], [8.22, 6.2, 19.84], [9.48, 10.4, 19.97], [9.48, 8.11, 20.85], [8.22, 3.85, 20.98], [0.64, 8.13, 9.66]], "top_of_the_easiest_route_A": [[0.63, 7.99, 0.04], [0.63, 4.64, 0.6], [0.63, 0.58, 1.02], [1.9, 6.6, 1.58], [0.63, 1.24, 21.41], [1.9, 5.94, 21.98], [1.9, 10.0, 22.39], [1.9, 2.62, 22.96], [3.16, 7.99, 0.04], [3.16, 4.64, 0.6], [3.16, 0.58, 1.02], [4.42, 6.6, 1.58], [3.16, 1.24, 21.41], [4.42, 5.94, 21.98], [4.42, 10.0, 22.39], [4.42, 2.62, 22.96], [5.69, 7.99, 0.04], [5.69, 4.64, 0.6], [5.69, 0.58, 1.02], [6.95, 6.6, 1.58], [5.69, 1.24, 21.41], [6.95, 5.94, 21.98], [6.95, 10.0, 22.39], [6.95, 2.62, 22.96], [8.22, 7.99, 0.04], [8.22, 4.64, 0.6], [8.22, 0.58, 1.02], [9.48, 6.6, 1.58], [8.22, 1.24, 21.41], [9.48, 5.94, 21.98], [9.48, 10.0, 22.39], [9.48, 2.62, 22.96], [1.89, 9.21, 2.01], [0.63, 2.75, 2.14], [0.63, 5.03, 3.02], [1.89, 0.84, 3.16], [0.63, 7.47, 3.57], [1.9, 3.26, 4.22], [0.63, 9.76, 4.3], [1.9, 5.73, 5.03], [0.63, 1.41, 5.25], [1.9, 8.05, 5.71], [0.64, 3.94, 6.25], [1.9, 10.36, 6.44], [0.61, 6.3, 7.12], [1.9, 2.09, 7.28], [0.6, 8.69, 7.87], [1.9, 4.51, 8.35], [0.64, 0.32, 8.47], [0.64, 2.6, 9.36], [1.99, 6.82, 9.68], [1.9, 9.49, 9.93], [0.65, 4.74, 10.51], [0.64, 0.7, 10.9], [0.64, 8.13, 11.5], [1.9, 2.72, 11.55], [1.92, 6.08, 12.12], [1.9, 10.16, 12.54], [0.64, 4.12, 13.09], [0.64, 1.51, 13.52], [1.91, 7.98, 13.67], [1.91, 5.69, 14.53], [0.64, 9.89, 14.67], [1.9, 3.26, 15.08], [0.64, 7.46, 15.73], [1.9, 0.96, 15.81], [0.64, 4.99, 16.55], [1.9, 9.32, 16.75], [0.64, 2.68, 17.25], [1.9, 6.77, 17.75], [0.64, 0.37, 17.95], [1.9, 4.4, 18.69], [0.64, 8.62, 18.77], [1.9, 2.1, 19.42], [0.63, 6.2, 19.84], [1.9, 10.4, 19.97], [1.9, 8.11, 20.85], [0.63, 3.85, 20.98], [4.42, 9.21, 2.01], [3.16, 2.75, 2.14], [3.16, 5.03, 3.02], [4.42, 0.84, 3.16], [3.16, 7.47, 3.57], [4.42, 3.27, 4.23], [3.16, 9.76, 4.3], [4.43, 5.74, 5.04], [3.16, 1.41, 5.25], [4.42, 8.04, 5.75], [3.16, 3.96, 6.25], [4.43, 10.36, 6.45], [3.18, 6.32, 7.18], [4.43, 2.11, 7.28], [3.18, 8.63, 7.92], [4.43, 4.53, 8.35], [3.17, 0.32, 8.47], [3.17, 2.6, 9.36], [4.48, 6.87, 9.5], [4.43, 9.48, 9.92], [3.19, 4.74, 10.51], [3.17, 0.71, 10.9], [3.18, 8.13, 11.5], [4.44, 2.72, 11.55], [4.44, 6.09, 12.1], [4.44, 10.15, 12.53], [3.17, 4.12, 13.09], [3.17, 1.51, 13.52], [4.44, 7.98, 13.66], [4.43, 5.69, 14.53], [3.17, 9.89, 14.67], [4.44, 3.26, 15.08], [3.17, 7.46, 15.73], [4.43, 0.97, 15.81], [3.17, 4.99, 16.55], [4.43, 9.32, 16.75], [3.17, 2.68, 17.25], [4.43, 6.77, 17.75], [3.16, 0.37, 17.95], [4.43, 4.4, 18.69], [3.16, 8.62, 18.77], [4.43, 2.1, 19.42], [3.16, 6.2, 19.84], [4.43, 10.4, 19.97], [4.43, 8.11, 20.85], [3.16, 3.85, 20.98], [6.95, 9.21, 2.01], [5.69, 2.75, 2.15], [5.69, 5.04, 3.02], [6.95, 0.84, 3.16], [5.69, 7.47, 3.57], [6.95, 3.27, 4.22], [5.69, 9.76, 4.3], [6.95, 5.73, 5.04], [5.69, 1.42, 5.25], [6.95, 8.04, 5.74], [5.69, 3.96, 6.25], [6.95, 10.35, 6.45], [5.69, 6.33, 7.19], [6.96, 2.11, 7.28], [5.69, 8.62, 7.92], [6.96, 4.53, 8.35], [5.69, 0.34, 8.47], [5.69, 2.61, 9.36], [6.99, 6.87, 9.49], [6.96, 9.48, 9.91], [5.71, 4.77, 10.49], [5.7, 0.72, 10.9], [5.71, 8.11, 11.48], [6.96, 2.73, 11.54], [6.97, 6.09, 12.1], [6.96, 10.14, 12.53], [5.7, 4.12, 13.08], [5.7, 1.52, 13.52], [6.97, 7.98, 13.65], [6.96, 5.69, 14.53], [5.7, 9.89, 14.67], [6.96, 3.26, 15.08], [5.7, 7.46, 15.73], [6.96, 0.97, 15.81], [5.7, 4.99, 16.54], [6.96, 9.32, 16.75], [5.7, 2.68, 17.25], [6.96, 6.77, 17.75], [5.69, 0.37, 17.95], [6.96, 4.4, 18.69], [5.69, 8.62, 18.77], [6.96, 2.1, 19.42], [5.69, 6.2, 19.84], [6.95, 10.4, 19.97], [6.95, 8.11, 20.85], [5.69, 3.85, 20.98], [9.48, 9.21, 2.01], [8.22, 2.75, 2.14], [8.22, 5.03, 3.02], [9.48, 0.84, 3.16], [8.21, 7.47, 3.57], [9.48, 3.26, 4.22], [8.21, 9.76, 4.3], [9.48, 5.73, 5.03], [8.22, 1.41, 5.25], [9.47, 8.05, 5.72], [8.22, 3.96, 6.25], [9.48, 10.36, 6.44], [8.21, 6.33, 7.19], [9.48, 2.09, 7.28], [8.21, 8.62, 7.92], [9.49, 4.51, 8.34], [8.22, 0.32, 8.47], [8.22, 2.61, 9.36], [9.51, 6.87, 9.51], [9.49, 9.49, 9.92], [8.24, 4.77, 10.49], [8.23, 0.71, 10.9], [8.23, 8.11, 11.47], [9.49, 2.72, 11.55], [9.5, 6.09, 12.1], [9.49, 10.15, 12.53], [8.23, 4.13, 13.08], [8.23, 1.52, 13.52], [9.49, 7.98, 13.66], [9.49, 5.69, 14.53], [8.22, 9.89, 14.67], [9.49, 3.26, 15.08], [8.23, 7.46, 15.73], [9.49, 0.97, 15.81], [8.22, 4.99, 16.54], [9.49, 9.32, 16.75], [8.22, 2.68, 17.25], [9.49, 6.77, 17.75], [8.22, 0.37, 17.95], [9.48, 4.4, 18.69], [8.22, 8.62, 18.77], [9.48, 2.1, 19.42], [8.22, 6.2, 19.84], [9.48, 10.4, 19.97], [9.48, 8.11, 20.85], [8.22, 3.85, 20.98], [1.25, 7.24, 8.3]]}, "run_times": ["search for forms and paths on the learned potential PET-MAD, 14 runs (108 to 217 atoms): 1 to 344 s each on 8 vCPUs (AMD EPYC, AMD EPYC 9755, Intel Xeon).", "search for forms and paths on the learned potential PET-MAD (217 atoms): 9,465 s on 16 vCPUs (AMD EPYC 9755).", "force constants on the learned potential PET-MAD, from which DFT's optimiser starts, 13 runs (216 to 217 atoms): 87 to 302 s each on 8 vCPUs (AMD EPYC 9755).", "r²SCAN relaxations of forms, paths and saddles in the DFT code, 17 runs (216 to 217 atoms): 14 to 118 s each on one H100.", "r²SCAN single point, with a search for lower electronic states, in the DFT code, 19 runs (108 to 217 atoms): 42 to 80 s each on one H100.", "PBEsol stresses of the perfect crystal, for its lattice, in the DFT code (1 atoms): 4 s on 16 vCPUs (AMD EPYC).", "PBEsol single point, with a search for lower electronic states, in the DFT code, 10 runs (108 to 217 atoms): 22 to 43 s each on one H100.", "RPBE stresses of the perfect crystal, for its lattice, in the DFT code (1 atoms): 5 s on 16 vCPUs (AMD EPYC).", "RPBE single point, with a search for lower electronic states, in the DFT code, 10 runs (108 to 217 atoms): 26 to 50 s each on one H100.", "r²SCAN single point, with a search for lower electronic states, in the DFT code (216 atoms): 1,022 s on 32 vCPUs (Intel Xeon).", "r²SCAN relaxations of forms, paths and saddles in the DFT code, 4 runs (108 to 109 atoms): 180 to 434 s each on 8 vCPUs (AMD EPYC, AMD EPYC 9755).", "r²SCAN single point, with a search for lower electronic states, in the DFT code, 4 runs (108 to 109 atoms): 494 to 592 s each on 16 vCPUs (AMD EPYC).", "PBEsol single point, with a search for lower electronic states, in the DFT code, 2 runs (109 atoms): 425 to 431 s each on 16 vCPUs (AMD EPYC 9755).", "RPBE single point, with a search for lower electronic states, in the DFT code, 2 runs (109 atoms): 459 to 917 s each on 16 vCPUs (Intel Xeon 6975P-C, Intel Xeon Platinum 8375C)."]}